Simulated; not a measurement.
{"formula": "Ba2GdInSe5", "space_group": "Cmc2_1", "property": "an insulator's band gap by Slater's half-occupation idea, a semilocal stand-in for GW", "method": {"name": "the DFT-1/2 method, starting from the crystal as relaxed in r²SCAN+rVV10", "program": "VASP 6.6.1; Quantum ESPRESSO 7.5 for the free atoms' tabulated potentials", "run_in": "PBEsol-1/2", "in_general": "Ferreira, Marques and Teles's method (2008) adds to PBEsol the change in an atom's potential on losing half an electron, cut off to give the widest gap. It is self-consistent, without spin–orbit coupling. Against Tran and Blaha's measured gaps (2017), ours average 0.3 eV too wide for 32 semiconductors (at worst 1.0), and too narrow for five wide-gap oxides (0.5), seven wide-gap halides (1.0), and copper(I) oxide and halides (0.9). Quantum ESPRESSO's atomic code gives that change in the potential, and VASP the levels. Our own scripts trim the change, add it to the PAW data, choose the shells and radii, and find the band edges.", "caveats": ["The method is poor for magnets. In our tests the gaps of Fe₂O₃, MnO and NiO lay 0.6, 1.6 and 3.3 eV under the measured ones, Cr₂O₃'s wasn't widened, and CoO's and EuO's stayed closed. Both spins have the same correction here, but Doumont, Tran and Blaha (2019) did little better on the first five with one that depends on the spin. It can also err the other way: ferromagnetic GdN got a least direct gap of 1.9 eV, for a measured optical gap of 0.9 (Trodahl et al., 2007).", "Its base functional and its rule for d shells were kept here partly because the alternatives overshot measured gaps further, and this crystal may have been among those compared."]}, "notes": ["The method is poor for magnets. In our tests the gaps of Fe₂O₃, MnO and NiO lay 0.6, 1.6 and 3.3 eV under the measured ones, Cr₂O₃'s wasn't widened, and CoO's and EuO's stayed closed. Both spins have the same correction here, but Doumont, Tran and Blaha (2019) did little better on the first five with one that depends on the spin. It can also err the other way: ferromagnetic GdN got a least direct gap of 1.9 eV, for a measured optical gap of 0.9 (Trodahl et al., 2007)."], "values": {"band_gap_in_PBEsol-1/2_in_eV": 2.1, "excess_of_the_least_direct_gap_over_the_band_gap_in_PBEsol-1/2_in_eV": 0}, "structure": {"cell": {"a": 4.289, "b": 18.856, "c": 13.31}, "sites": [["Ba", "4a", 0, 0.1169, 0], ["Ba", "4a", 0, 0.1318, 0.3677], ["Gd", "4a", 0, 0.2106, 0.6645], ["In", "4a", 0, 0.4483, 0.2447], ["Se", "4a", 0, 0.049, 0.6316], ["Se", "4a", 0, 0.291, 0.0228], ["Se", "4a", 0, 0.3136, 0.3144], ["Se", "4a", 0, 0.3576, 0.6813], ["Se", "4a", 0, 0.4949, 0.9164]], "relaxed_in": "r²SCAN+rVV10", "starting_structure": "a measured one from the Crystallography Open Database"}, "notes_on_the_results": {"notes": ["Band gap in PBEsol-1/2, by VASP, on the structure and in the magnetic order that r²SCAN+rVV10 gave: 2.10 eV, direct. That is in the zone of the magnetic cell, which is twice as large as the crystal's primitive cell and folds its bands.", "In plain PBEsol, the valence top's projection on the atoms' orbitals is 87% Se p. Half an electron was taken from Se 4p.", "The radius was scanned on a coarser k-mesh, where plain PBEsol gives a gap of 1.08 eV. With Se 4p's potential cut off at 1.66, 1.94 and 2.27 Å, the gap is 1.89, 2.09 and 1.98 eV, so 1.98 Å was taken, at the peak of a curve through those.", "With the correction, the projection is 91% Se p at the valence top, and 49% In s, 26% Se p and 13% Se s at the conduction bottom.", "Band gap in r²SCAN+rVV10 itself, by our DFT code in the ground state: 1.55 eV, direct.", "Moments within atomic spheres in PBEsol-1/2: Gd 6.92 μB (r²SCAN+rVV10 has 6.98)."]}, "run_times": {"this_calculation": ["VASP, PBEsol-1/2 ground state and band-edge search, with the coarser runs that choose the correction (36 atoms, 12 k-points, spin-polarised): 4.6 h on 60 vCPUs (Intel Xeon)."]}}